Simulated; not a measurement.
{"formula": "CoFeCrO4", "space_group": "P4_122", "property": "magnetic ordering temperature, exchange couplings and magnons", "method": {"name": "r²SCAN linear response, with a classical Monte Carlo", "program": "The DFT code and UppASD 6.0.2"}, "notes": ["These values belong to the calculated collinear order, which may well not be the real one, and another order would have others.", "The spins are turned slightly, with all the electrons free to relax, and the energy is mapped on E = −Σ J e·e over pairs of unit vectors, so a positive J favours parallel spins.", "The response leaves out the U with which the crystal was relaxed.", "The model leaves out anisotropy, which can hold a collinear order against a small gain.", "The Curie–Weiss temperature is much rougher than an ordering temperature, and can have the wrong sign where couplings compete.", "A coupling's neighbours are the number of such pairs that an atom of its first site has, on average.", "An element's sites are numbered as they come in the structure.", "The remaining notes are on the crystal's structure and ground state.", "A non-collinear magnetic order, of which none was calculated, may be lower.", "In our tests on oxides, the gap in r²SCAN with a U missed measured ones by 0.5 eV on average, and was about as often too wide as too narrow.", "r²SCAN+U can choose the wrong magnetic order, or give one to a crystal that really has none."], "caution": "Some of these results are doubtful; see the notes after them.", "structure": {"cell": {"a": 5.943, "c": 8.392}, "sites": [["Co", "4c", 0.2512, 0.2512, 0.375], ["Fe", "4a", 0, 0.2516, 0], ["Cr", "4b", 0.5, 0.2514, 0], ["O", "8d", 0.0224, 0.2533, 0.7585], ["O", "8d", 0.2533, 0.4787, 0.9874]], "relaxed_in": "r²SCAN+U (U = 2.3 eV on Co, 2.5 eV on Fe and 1 eV on Cr)", "starting_structure": "a calculated one from the Open Quantum Materials Database"}, "values": {"curie_temperature_K": null, "mean_field_temperature_K": null, "curie_weiss_temperature_K": -477, "model_keeps_the_order": false, "magnon_bandwidth_meV": null, "mean_spins_with_what_they_induce_μB": {"Co": 2.82, "Fe": 4.82, "Cr": 2.91}, "chief_couplings": [{"pair": "Cr–Cr", "distance_Å": 2.96, "neighbours": 1, "spins": "opposed", "J_meV": -6.3}, {"pair": "Cr–Cr", "distance_Å": 2.96, "neighbours": 0.5, "spins": "parallel", "J_meV": -3.0}, {"pair": "Cr–Cr", "distance_Å": 2.96, "neighbours": 0.5, "spins": "parallel", "J_meV": -1.1}, {"pair": "Fe–Cr", "distance_Å": 2.97, "neighbours": 4, "spins": "half opposed", "J_meV": {"from": -14.9, "to": -8.8}}, {"pair": "Fe–Fe", "distance_Å": 2.98, "neighbours": 1.5, "spins": "parallel", "J_meV": -1.4}, {"pair": "Fe–Fe", "distance_Å": 2.98, "neighbours": 0.5, "spins": "parallel", "J_meV": -0.8}, {"pair": "Co–Cr", "distance_Å": 3.47, "neighbours": 4, "spins": "half opposed", "J_meV": -8.5}, {"pair": "Co–Cr", "distance_Å": 3.49, "neighbours": 2, "spins": "half opposed", "J_meV": -7.8}, {"pair": "Co–Fe", "distance_Å": 3.48, "neighbours": 4, "spins": "opposed", "J_meV": -14.9}, {"pair": "Co–Fe", "distance_Å": 3.5, "neighbours": 2, "spins": "opposed", "J_meV": -15.0}, {"pair": "Co–Co", "distance_Å": 3.65, "neighbours": 2, "spins": "parallel", "J_meV": -1.8}]}, "ground_state": {"method": "r²SCAN+U", "program": "dft", "energy_above_hull_meV_per_atom": 8, "magnetic_order": "ferrimagnetic"}, "notes_on_the_results": {"notes": ["In this calculation it is an insulator. The moments on O1 (0.20 μB) and O2 (0.12 μB) count as induced, and not as spins. Induced moments are by Hirshfeld's partitioning.", "All of one atom's couplings add up to: Co +82.3, Fe +81.0, Cr −3.09 meV. In such a sum each counts as positive where it favours this order. The model fades them out between 7 and 14 Å, and each sum is of the faded ones, though the chief couplings are given whole. Pairs that the crystal's symmetry relates have different couplings in this order, which no Heisenberg model on a rigid lattice would give. One cause may be that the order strains the cell, so that the pairs' lengths differ from those listed by up to 0.02 Å. The couplings are therefore averaged, and then add up to: Co +84.4, Fe +84.1, Cr −2.14 meV. In the model, parallel spins lie 93 meV per spin above this order, with the structure held.", "Cooled in UppASD, the model ends in a spiral or canted state, 4.6 meV per spin below this order. That gain is 14.3% of the cooled state's energy. In that state the Fe–Cr pairs at 2.97 Å that are parallel in this order have a mean cosine of −0.19, and the Co–Cr pairs at 3.47 Å that are parallel in this order have a mean cosine of −0.35. That is for the averaged couplings. With those that were calculated, a small turn lowers this order's energy markedly, so a canted state or another order may lie lower.", "In a classical Monte Carlo (UppASD) the cooled state orders at 206 K, against 326 K in mean field. Since that state isn't the collinear order that was calculated, neither of its temperatures is given as a value. Couplings from small turns may not hold so far from the calculated order, so they suggest only that turning some spins would lower it. In a ferrimagnet the Curie–Weiss temperature describes only the susceptibility far above the transition, and says little about the transition itself.", "The response is on a k-mesh of 108 points, with a smearing of 0.05 eV.", "With the same couplings, quantum spins that all had one S would have mean-field and Curie–Weiss temperatures (S + 1)/S times as large as these classical ones. But the model's moments differ in size, and if the real spins do too, no such factor holds.", "For Cr, Mn, Fe and Ni, r²SCAN's couplings are usually too strong (judging by Alaei et al., arXiv:2504.15764). Classical spins order too low, which partly hides that in the temperature.", "The remaining notes are on the crystal's structure and ground state.", "In rougher runs, whose k-points may differ, another magnetic order lies only 0.6 meV per Co or Fe or Cr atom above the one that is given, and has a gap in r²SCAN+U that is about 0.3 eV narrower.", "In its magnetic order, a distortion shifts atoms by up to 0.01 Å, which is averaged out in the structure that is given."]}, "run_times": {"this_property": ["r²SCAN single point (28 atoms, 72 k-points, spin-polarised, light settings): 46 s on 16 vCPUs (AMD EPYC).", "r²SCAN single point with exchange couplings (28 atoms, 108 k-points, spin-polarised): 13 min on 16 vCPUs (Intel Xeon).", "UppASD, classical Heisenberg Monte Carlo temperature scan with the model's ground state (12 spins and 2,868 couplings per cell, supercells of some thousands of spins): 3.9 min on 2 vCPUs (AMD EPYC).", "Together these used 3.8 vCPU-hours."]}}